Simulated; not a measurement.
{"formula": "C22H16CoN14S2", "space_group": "P-1", "property": "relaxed structure and formation energy", "method": {"name": "r²SCAN+rVV10", "program": "dft", "known_error": "On molecular and organic crystals with hydrogen in our tests, none with a Hubbard U, it put 14 formation energies 0.1 eV per atom below their measured enthalpies, and made volumes 5% too small, on average. Its competing phases and elements may have used any of our builds. Put on one zero, their energies agreed within 0.13 meV per atom in nine of ten, but about one magnetic run in fifty ended in another state."}, "notes": ["The hull is built from a list of measured and predicted phases of these elements, in the same method. Most of those were relaxed by a learned potential and then loosely by DFT, which in a few left the potential's cell as it was.", "In our tests the cohesive energies of 22 transition metals missed by 0.4 eV per atom on average, and a compound carries its elements' errors in proportion.", "The formation energy leaves out zero-point energy, which matters with so much hydrogen.", "An organic compound can lie far above the hull and still keep, since its bonds change only over high barriers.", "The groups are judged by their atoms' distances, and leave out bonds to metals.", "A label such as C1 counts that element's sites, in the structure's order.", "Our list of phases has no other structure of this formula, so none was compared.", "Without a U, the gap in r²SCAN+rVV10 of a compound with moments on an open d shell can be several times too narrow.", "r²SCAN+rVV10 can choose the wrong magnetic order, or give one to a crystal that really has none."], "caution": "Some of these results are doubtful; see the notes after them.", "values": {"formation_energy_eV_per_atom": 0.076, "energy_above_hull_meV_per_atom": 266, "cohesive_energy_eV_per_atom": 5.11, "band_gap_eV": 1.42, "gap_is_direct": false, "least_direct_gap_eV": 1.44, "density_g_per_cm3": 1.75, "volume_Å3_per_atom": 10.35, "magnetic_order": "ferromagnetic", "kind_of_order_is_decided_in_this_method": false, "net_moment_μB_per_formula_unit": 3.0, "covalent_groups_of_non_metals_per_formula_unit": {"C10H8N6": 2, "CNS": 2}, "dimensions_of_bonding": 1, "is_polar": false, "nearest_neighbours_Å": {"C–H": 1.08, "C–N": 1.17, "C–C": 1.39, "C–S": 1.63, "Co–N": 2.05}, "neighbours": {"Co": "6 N (2 at 2.05, 2 at 2.14 and 2 at 2.15 Å) [CoN₆ octahedron, angles 86 to 94°]", "C1, C4, C10 and C11": "1 H at 1.08 Å and 2 N at 1.30 to 1.36 Å (N–C–N 109 to 111°)", "C2, C3, C7 and C8": "1 H at 1.08 to 1.09 Å and 2 C at 1.39 Å (C–C–C 118 to 121°)", "C5 and C9": "2 C at 1.39 Å and 1 N at 1.42 Å", "C6": "1 N at 1.17 Å and 1 S at 1.63 Å (N–C–S 178°)", "N1 and N5": "1 C at 1.31 Å, 1 N at 1.37 Å (C–N–N 108°) and 1 Co at 2.14 to 2.15 Å", "N2": "1 C at 1.17 Å and 1 Co at 2.05 Å (C–N–Co 168°)", "N3 and N6": "1 C at 1.30 to 1.31 Å and 1 N at 1.37 Å (C–N–N 107°)", "N4 and N7": "3 C at 1.36 to 1.42 Å", "H1, H2, H3, H4, H5, H6, H7 and H8": "1 C at 1.08 to 1.09 Å", "S": "1 C at 1.63 Å"}, "lowest_mixture_of_other_formulas": [{"formula": "C3H6N6", "space_group": "P2_1/c", "share_of_atoms": 0.606, "formation_energy_eV_per_atom": -0.23}, {"formula": "C", "share_of_atoms": 0.279}, {"formula": "(NH4)2S", "space_group": "Fm-3m", "share_of_atoms": 0.067, "formation_energy_eV_per_atom": -0.377, "structure_is_from": "OQMD"}, {"formula": "CoS2", "space_group": "Pa-3", "share_of_atoms": 0.027, "formation_energy_eV_per_atom": -0.504, "structure_is_from": "the Materials Project"}, {"formula": "Co3S4", "space_group": "Fd-3m", "share_of_atoms": 0.021, "formation_energy_eV_per_atom": -0.559, "structure_is_from": "the Materials Project"}], "energy_above_that_mixture_meV_per_atom": 266}, "structure": {"cell": {"a": 6.929, "b": 9.441, "c": 9.761, "alpha": 90.39, "beta": 76.61, "gamma": 67.24}, "sites": [["Co", "1a", 0, 0, 0], ["C", "2i", 0.1004, 0.2203, 0.7786], ["C", "2i", 0.1223, 0.5882, 0.6772], ["C", "2i", 0.1661, 0.6679, 0.5631], ["C", "2i", 0.1953, 0.3649, 0.897], ["C", "2i", 0.1842, 0.4294, 0.6527], ["C", "2i", 0.2094, 0.9897, 0.2621], ["C", "2i", 0.2724, 0.5912, 0.4284], ["C", "2i", 0.2808, 0.3508, 0.5178], ["C", "2i", 0.3266, 0.4332, 0.4069], ["C", "2i", 0.3975, 0.7924, 0.7609], ["C", "2i", 0.4553, 0.4162, 0.1454], ["N", "2i", 0.102, 0.1727, 0.9046], ["N", "2i", 0.1132, 0.0093, 0.1746], ["N", "2i", 0.1637, 0.2639, 0.9798], ["N", "2i", 0.155, 0.3443, 0.7696], ["N", "2i", 0.2981, 0.8146, 0.8956], ["N", "2i", 0.3919, 0.6826, 0.9558], ["N", "2i", 0.4447, 0.3531, 0.2709], ["H", "2i", 0.0384, 0.6493, 0.7824], ["H", "2i", 0.0602, 0.1713, 0.6946], ["H", "2i", 0.1198, 0.7913, 0.5789], ["H", "2i", 0.2473, 0.4536, 0.9218], ["H", "2i", 0.3173, 0.6543, 0.3431], ["H", "2i", 0.3217, 0.2281, 0.4996], ["H", "2i", 0.3592, 0.8741, 0.6846], ["H", "2i", 0.3532, 0.5328, 0.1324], ["S", "2i", 0.3362, 0.9631, 0.387]], "relaxed_in": "r²SCAN+rVV10", "before_relaxation": {"source": "a measured one from the Crystallography Open Database", "space_group": "P-1", "cell": {"a": 7.263, "b": 9.507, "c": 9.738, "alpha": 89.97, "beta": 76.84, "gamma": 67.58}, "sites": [["Co", "1a", 0, 0, 0], ["C", "2i", 0.1074, 0.2178, 0.7762], ["C", "2i", 0.1188, 0.5822, 0.6674], ["C", "2i", 0.161, 0.6614, 0.5538], ["C", "2i", 0.1913, 0.3619, 0.8949], ["C", "2i", 0.1913, 0.4246, 0.6467], ["C", "2i", 0.2063, 0.9904, 0.2629], ["C", "2i", 0.2747, 0.5854, 0.4223], ["C", "2i", 0.2981, 0.3457, 0.515], ["C", "2i", 0.34, 0.428, 0.4043], ["C", "2i", 0.3814, 0.7922, 0.7598], ["C", "2i", 0.4722, 0.4075, 0.142], ["N", "2i", 0.1018, 0.1717, 0.9029], ["N", "2i", 0.1148, 0.0059, 0.1773], ["N", "2i", 0.1565, 0.2649, 0.9799], ["N", "2i", 0.161, 0.3395, 0.7658], ["N", "2i", 0.2855, 0.816, 0.8933], ["N", "2i", 0.3802, 0.687, 0.9573], ["N", "2i", 0.4632, 0.3484, 0.2688], ["H", "2i", 0.0432, 0.6337, 0.756], ["H", "2i", 0.0785, 0.1731, 0.7033], ["H", "2i", 0.1122, 0.7675, 0.566], ["H", "2i", 0.2322, 0.4379, 0.9196], ["H", "2i", 0.3068, 0.6392, 0.347], ["H", "2i", 0.3404, 0.2402, 0.5015], ["H", "2i", 0.3481, 0.8618, 0.6932], ["H", "2i", 0.3836, 0.504, 0.1278], ["S", "2i", 0.3311, 0.968, 0.3872]]}}, "measured": ["Measured at 289 K: a = 7.263 Å, b = 9.507 Å, c = 9.738 Å, α = 89.97°, β = 76.84° and γ = 67.58° (Lan, Zeitschrift für Kristallographie - New Crystal Structures, 2018; COD 8105533). The relaxed volume is 5.5% smaller. In the measured cell, the relaxed fractional coordinates put every atom but H within 0.13 Å of its measured place, and every H within 0.29 Å. A measured place of H is often rough, above all where it was found with X-rays, which hardly see H and put it too near the atom that it is bonded to."], "notes_on_the_results": {"notes": ["DFT reaches this structure both by itself and after a learned potential has taken the relaxation's first steps. No distortion of lower symmetry was looked for, except any that an order of spins or orbitals brings, so the crystal may be unstable against one.", "Another state ties with parallel spins, which are shown by convention.", "The lowest orders that were compared lie within 1 meV per magnetic atom of each other, so in this method the crystal would order only below about 10 K, if at all, unless other pairs of spins couple more strongly.", "Its volume ends 5% smaller than in the measured structure from which it began. The calculation leaves out thermal and zero-point expansion.", "The strongest bonds, judged by their lengths, form chains, and the shortest contact between those is N–H at 2.27 Å. Between atoms other than H it is C–N at 3.09 Å.", "The formation energy is relative to ferromagnetic fcc Co (lower in r²SCAN+rVV10 than its usual form), graphite, N₂ molecules, H₂ molecules and orthorhombic S₈.", "The magnetic order is undecided, since the lowest states are too close to rank with confidence.", "The gap depends on the order: in r²SCAN+rVV10 and on the same k-points, another state, with opposed spins and no net moment, has a gap that is 0.05 eV wider.", "With one of its ions in another spin state, the crystal lies about as low, and the real one may be in that state. With one of its ions in another spin state, the crystal lies lower than in the state to which the values belong.", "The band gap is indirect, from the zone-boundary point k = (0.5, 0, 0) to the zone-boundary point k = (0.5, 0.5, 0). Both edges of the gap belong to the minority spin. The least direct gap within one spin lies at the zone-boundary point k = (0.5, 0, 0). Here k is in the reciprocal axes of the conventional cell."]}, "run_times": {"relaxation_and_ground_state": ["The learned potential PET-OMat, first guess at the structure, which DFT may not use (55 atoms): 34 s on 4 vCPUs (AMD EPYC).", "r²SCAN+rVV10 single point, 17 runs: from 8 s (55 atoms, 12 k-points, light settings) to 46 s (55 atoms, 18 k-points, spin-polarised) on 16 vCPUs, summing to 6.0 min.", "r²SCAN+rVV10 relaxation, 6 runs (spin-polarised): from 45 s (55 atoms, 12 k-points, 11 steps) to 3.1 min (55 atoms, 36 k-points, 16 steps) on 16 vCPUs (AMD EPYC), summing to 11 min.", "r²SCAN+rVV10 single point with band energies, 2 runs (55 atoms, 90 k-points, spin-polarised): 77 s (bands at 46 k-points) and 89 s (bands at 78 k-points) on 16 vCPUs (AMD EPYC).", "r²SCAN+rVV10 single point, 2 runs (55 atoms, 90 k-points, spin-polarised): 65 to 87 s each on 16 vCPUs (AMD EPYC).", "r²SCAN+rVV10 relaxation, 2 runs (55 atoms, spin-polarised): 44 s (90 k-points, 2 steps) and 80 s (18 k-points, 13 steps) on 16 vCPUs (AMD EPYC).", "Together these used 6.4 vCPU-hours."]}}